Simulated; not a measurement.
{"formula": "Cs3Sc3TiS8", "space_group": "R-3m", "property": "spin–orbit splittings at the band edges", "method": {"name": "r²SCAN with spin–orbit coupling", "program": "dft", "known_error": "In our tests on 11 semiconductors with no atom heavier than tellurium, r²SCAN's split-off energies were typically 5% under the measured ones (in Carrier and Wei, arXiv:cond-mat/0403409), while its gaps are usually too narrow, and its spin splittings have had only one test against measurement (Sakano et al., arXiv:1205.3005)."}, "notes": ["The bands, and so the gap, were made self-consistent with spin–orbit coupling, with no atom moved.", "The crystal has an inversion, which with time reversal keeps every level twofold, so no band's spins are split.", "The remaining notes are on the crystal's structure and ground state.", "The gap in r²SCAN+rVV10 is typically 20 to 30% too narrow, by our tests."], "structure": {"cell": {"a": 7.478, "c": 24.234}, "sites": [["Cs", "9d", 0.5, 0, 0.5], ["Sc", "9e", 0.5, 0, 0], ["Ti", "3a", 0, 0, 0], ["S", "6c", 0, 0, 0.2755], ["S", "18h", 0.1598, 0.8402, 0.0566]], "relaxed_in": "r²SCAN+rVV10", "starting_structure": "a calculated one from the Alexandria database"}, "values": {"r²SCAN_gap_without_the_coupling_eV": 1.24, "r²SCAN_gap_with_the_coupling_eV": 1.2, "valence_top_at": "Γ", "conduction_bottom_at": "Γ", "valence_spin_splitting_meV": 0, "valence_spin_splitting_coefficient_α_eV_Å": 0, "conduction_spin_splitting_meV": 0, "conduction_spin_splitting_coefficient_α_eV_Å": 0}, "ground_state": {"method": "r²SCAN+rVV10", "program": "dft", "energy_above_hull_meV_per_atom": 47, "magnetic_order": "none"}, "notes_on_the_results": {"notes": ["Without the coupling, the conduction edge at Γ has three levels within 145 meV. With it, the second pair of levels there lies 141 meV higher than the first, and the third 151 meV higher. The closest fit to one threefold level has a split-off energy of 16 meV. That doesn't count as a value, since unrelated levels can fit so small an energy by chance.", "Without the coupling, the valence edge isn't a threefold level that lies clear of the other bands, so it gets no split-off energy."]}, "run_times": {"this_property": ["r²SCAN single point, 2 runs (15 atoms): 9 s (25 k-points) and 22 s (100 k-points) on 4 vCPUs (Intel Xeon).", "r²SCAN single point with band energies (15 atoms, 25 k-points, bands at 39 k-points): 10 s on 16 vCPUs (Intel Xeon).", "r²SCAN single point with band energies (15 atoms, 25 k-points, bands at 3 k-points): 10 s on 4 vCPUs (Intel Xeon).", "r²SCAN+SOC single point with band energies (15 atoms, 25 k-points, with a search for the band edges over many further k-points): 24 s on 16 vCPUs (Intel Xeon).", "Together these used 12 vCPU-minutes."]}}